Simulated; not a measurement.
{"series": "Crystals of M(cod)(C5H5) (cod is C1CC=CCCC=C1; C5H5 is c1cc[cH-]c1)", "what_changes": "the metal M, or the crystal's form", "about": "These values are gathered from the members' own records, and the series may have further members that aren't given here. A pair of members is compared in the methods that have both. The methods disagree on it if two put it in opposite orders, each by more than any stated margin, and it's otherwise too close to tell if one is within that margin. Signs are counted likewise. A percentage is null where the mean size is within the margin. Agreement between methods doesn't show that they're right.", "quantities": [{"quantity": "the static energy of sublimation, in kJ/mol", "methods_and_checks": ["Plane-wave PAW DFT in VASP 6.6.1, at 520 eV, without spin–orbit coupling. rev-vdW-DF2 relaxed the crystal, with its cell and in its starting symmetry unless a mode at Γ proved clearly unstable, and the free molecule. r²SCAN-D4, r²SCAN+rVV10 and, in all but the dearest crystals, PBE0-D4 are single points on those structures. The compound is taken to stay this crystal and to evaporate whole: melting, other crystal forms, the loss of a ligand and decomposition weren't calculated, so a value doesn't show that it can be sublimed. In a check against measurements, rev-vdW-DF2 met our marks for enthalpies and temperatures, but missed our mark for changes between like compounds. They're mostly halides, carbonyls, cyclopentadienyls and β-diketonates, with no amide or alkoxide. Some vibrations, single points and gases' shapes were redone after its first scores. On 69 measured crystals the enthalpy's mean error was 13% in rev-vdW-DF2, 13% in r²SCAN-D4, 19% in r²SCAN+rVV10 and 11% in PBE0-D4, with biases of +8%, +3%, +17% and +3%. Part of that is the measurements', as two of one compound differ by 13% on average, in the 39 that have several. In rev-vdW-DF2 the change between 92 like pairs was off by 14 kJ/mol (81% of its mean size), with the right sign in 40 of the 53 changes of 10 kJ/mol or more. On 29, the kelvins at which a measured pressure is reached were off by 8%, 12%, 8% and 12%, in that order of methods, and the pressures by a mean 1.0, 1.6, 1.0 and 1.7 powers of ten. For the 16 metal-organics, hypothetical packings included, log10 of the calculated pressure over the measured one averaged +1.2, +1.9, +0.1 and +2.4, and 9 M(acac)3's entropies of sublimation were 12 to 20% too high, which r²SCAN+rVV10's high enthalpies offset. Hypothetical packings were off by 24% in 25 enthalpies and 15% in 6 temperatures, in rev-vdW-DF2. The worst temperature, ZrBr4's, was off by -44%."], "members": [{"member": "Co(cod)(C5H5) in P2_1/c, COD 4348386", "note": "Free Co(cod)(C5H5) has 1 mode under 15 cm⁻¹ in size. Unless it's only a group's turning, such a mode swings too far in the harmonic model, and each may overstate the pressure two to four times.", "rev-vdW-DF2": 104.1, "r²SCAN-D4": 95.2, "r²SCAN+rVV10": 110.3, "PBE0-D4": 89.7}, {"member": "Rh(cod)(C5H5) in P2_1/c, hypothetical, packed as its analogue in COD 4348386", "note": "Free Rh(cod)(C5H5) has 1 mode under 15 cm⁻¹ in size. Unless it's only a group's turning, such a mode swings too far in the harmonic model, and each may overstate the pressure two to four times.", "rev-vdW-DF2": 103.5, "r²SCAN-D4": 96.7, "r²SCAN+rVV10": 109.2, "PBE0-D4": 94.5}, {"member": "Ir(cod)(C5H5) in P2_1/c, hypothetical, packed as its analogue in COD 4348386", "rev-vdW-DF2": 105.6, "r²SCAN-D4": 98.1, "r²SCAN+rVV10": 111.0, "PBE0-D4": 97.0}], "agreement": {"margin": 2.0, "all methods": {"on_each_member's_sign": {"agree": 3, "disagree": 0}, "on_each_pair's_order": {"agree": 0, "disagree": 0, "too_close_to_tell": 3}}, "r²SCAN-D4 against rev-vdW-DF2": {"on_each_member's_sign": {"agree": 3, "disagree": 0}, "on_each_pair's_order": {"agree": 0, "disagree": 0, "too_close_to_tell": 3}, "mean_difference": -7.73, "mean_absolute_difference_as_percent_of_the_mean_size": 7.4, "mean_absolute_difference_in_changes_between_members_as_percent_of_their_mean_size": null}, "r²SCAN+rVV10 against rev-vdW-DF2": {"on_each_member's_sign": {"agree": 3, "disagree": 0}, "on_each_pair's_order": {"agree": 0, "disagree": 0, "too_close_to_tell": 3}, "mean_difference": 5.77, "mean_absolute_difference_as_percent_of_the_mean_size": 5.5, "mean_absolute_difference_in_changes_between_members_as_percent_of_their_mean_size": null}, "PBE0-D4 against rev-vdW-DF2": {"on_each_member's_sign": {"agree": 3, "disagree": 0}, "on_each_pair's_order": {"agree": 1, "disagree": 0, "too_close_to_tell": 2}, "mean_difference": -10.7, "mean_absolute_difference_as_percent_of_the_mean_size": 10.2, "mean_absolute_difference_in_changes_between_members_as_percent_of_their_mean_size": null}}}, {"quantity": "the temperature at which the crystal's vapour pressure is 133 Pa, in K", "methods_and_checks": ["Plane-wave PAW DFT in VASP 6.6.1, at 520 eV, without spin–orbit coupling. rev-vdW-DF2 relaxed the crystal, with its cell and in its starting symmetry unless a mode at Γ proved clearly unstable, and the free molecule. r²SCAN-D4, r²SCAN+rVV10 and, in all but the dearest crystals, PBE0-D4 are single points on those structures. The compound is taken to stay this crystal and to evaporate whole: melting, other crystal forms, the loss of a ligand and decomposition weren't calculated, so a value doesn't show that it can be sublimed. Every method shares rev-vdW-DF2's harmonic vibrations. The crystal has no thermal expansion or disorder, which overstates the entropy of sublimation and the pressure. The gas is ideal, with one conformer and any mirror image. Above its melting point the real pressure is the liquid's, which is lower. In a check against measurements, rev-vdW-DF2 met our marks for enthalpies and temperatures, but missed our mark for changes between like compounds. They're mostly halides, carbonyls, cyclopentadienyls and β-diketonates, with no amide or alkoxide. Some vibrations, single points and gases' shapes were redone after its first scores. On 69 measured crystals the enthalpy's mean error was 13% in rev-vdW-DF2, 13% in r²SCAN-D4, 19% in r²SCAN+rVV10 and 11% in PBE0-D4, with biases of +8%, +3%, +17% and +3%. Part of that is the measurements', as two of one compound differ by 13% on average, in the 39 that have several. In rev-vdW-DF2 the change between 92 like pairs was off by 14 kJ/mol (81% of its mean size), with the right sign in 40 of the 53 changes of 10 kJ/mol or more. On 29, the kelvins at which a measured pressure is reached were off by 8%, 12%, 8% and 12%, in that order of methods, and the pressures by a mean 1.0, 1.6, 1.0 and 1.7 powers of ten. For the 16 metal-organics, hypothetical packings included, log10 of the calculated pressure over the measured one averaged +1.2, +1.9, +0.1 and +2.4, and 9 M(acac)3's entropies of sublimation were 12 to 20% too high, which r²SCAN+rVV10's high enthalpies offset. Hypothetical packings were off by 24% in 25 enthalpies and 15% in 6 temperatures, in rev-vdW-DF2. The worst temperature, ZrBr4's, was off by -44%."], "members": [{"member": "Co(cod)(C5H5) in P2_1/c, COD 4348386", "note": "Free Co(cod)(C5H5) has 1 mode under 15 cm⁻¹ in size. Unless it's only a group's turning, such a mode swings too far in the harmonic model, and each may overstate the pressure two to four times.", "rev-vdW-DF2": 373.0, "r²SCAN-D4": 339.0, "r²SCAN+rVV10": 397.0, "PBE0-D4": 318.0}, {"member": "Rh(cod)(C5H5) in P2_1/c, hypothetical, packed as its analogue in COD 4348386", "note": "Free Rh(cod)(C5H5) has 1 mode under 15 cm⁻¹ in size. Unless it's only a group's turning, such a mode swings too far in the harmonic model, and each may overstate the pressure two to four times.", "rev-vdW-DF2": 372.0, "r²SCAN-D4": 346.0, "r²SCAN+rVV10": 395.0, "PBE0-D4": 338.0}, {"member": "Ir(cod)(C5H5) in P2_1/c, hypothetical, packed as its analogue in COD 4348386", "rev-vdW-DF2": 381.0, "r²SCAN-D4": 352.0, "r²SCAN+rVV10": 402.0, "PBE0-D4": 348.0}], "agreement": {"margin": 5.0, "all methods": {"on_each_member's_sign": {"agree": 3, "disagree": 0}, "on_each_pair's_order": {"agree": 1, "disagree": 0, "too_close_to_tell": 2}}, "r²SCAN-D4 against rev-vdW-DF2": {"on_each_member's_sign": {"agree": 3, "disagree": 0}, "on_each_pair's_order": {"agree": 2, "disagree": 0, "too_close_to_tell": 1}, "mean_difference": -29.7, "mean_absolute_difference_as_percent_of_the_mean_size": 7.9, "mean_absolute_difference_in_changes_between_members_as_percent_of_their_mean_size": 88.9}, "r²SCAN+rVV10 against rev-vdW-DF2": {"on_each_member's_sign": {"agree": 3, "disagree": 0}, "on_each_pair's_order": {"agree": 1, "disagree": 0, "too_close_to_tell": 2}, "mean_difference": 22.7, "mean_absolute_difference_as_percent_of_the_mean_size": 6.0, "mean_absolute_difference_in_changes_between_members_as_percent_of_their_mean_size": 33.3}, "PBE0-D4 against rev-vdW-DF2": {"on_each_member's_sign": {"agree": 3, "disagree": 0}, "on_each_pair's_order": {"agree": 2, "disagree": 0, "too_close_to_tell": 1}, "mean_difference": -40.7, "mean_absolute_difference_as_percent_of_the_mean_size": 10.8, "mean_absolute_difference_in_changes_between_members_as_percent_of_their_mean_size": 244.4}}}]}